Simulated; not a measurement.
{"formula": "SrSc(PO4)2", "space_group": "C2/m", "property": "electric field gradients and quadrupole couplings", "method": {"name": "r²SCAN", "program": "dft", "known_error": "In our tests on 74 crystals, none a known magnet or with a U, 83 quadrupole couplings lay typically 10% from the measured ones, but small ones can be far off, and in four salts with nearly degenerate d orbitals Fe's Mössbauer splittings were mostly 1.6 to 3 times too large."}, "notes": ["The gradients are for atoms at rest. Vzz is the tensor's principal value of largest size. A coupling is the size of eQVzz/h, for the isotope's tabulated quadrupole moment Q (Stone, IAEA, INDC(NDS)-0833, 2021). A site's number counts its element's sites in the structure's order.", "The gradients are those of the magnetic state, whose order, uneven filling of the orbitals or slight distortion can give a site a gradient or an asymmetry that the structure's symmetry forbids. Where it makes a site's atoms differ, the largest is given. An NQR line leaves out the hyperfine field of that order, which would split it.", "The remaining notes are on the crystal's structure and ground state.", "r²SCAN can give a metal moments that are too large, or that the real one lacks, and can choose the wrong order."], "caution": "Some of these results are doubtful; see the notes after them.", "values": {"sites": {"Sr": {"Vzz_1e21_V_per_m2": 5.75, "asymmetry": 0.73, "isotope": "87Sr", "quadrupole_coupling_size_MHz": 42.4, "highest_NQR_line_MHz": 6.75}, "Sc": {"Vzz_1e21_V_per_m2": -3.72, "asymmetry": 0.39, "Vzz_axis": "at 13° to its shortest bond (to O)", "isotope": "45Sc", "quadrupole_coupling_size_MHz": 19.8, "highest_NQR_line_MHz": 4.17}, "P": {"Vzz_1e21_V_per_m2": -0.92, "asymmetry": 0.07}, "O1": {"Vzz_1e21_V_per_m2": 8.07, "asymmetry": 0.18, "isotope": "17O", "quadrupole_coupling_size_MHz": 5.0, "highest_NQR_line_MHz": 1.49}, "O2": {"Vzz_1e21_V_per_m2": -7.96, "asymmetry": 0.2, "isotope": "17O", "quadrupole_coupling_size_MHz": 4.93, "highest_NQR_line_MHz": 1.47}, "O3": {"Vzz_1e21_V_per_m2": 7.12, "asymmetry": 0.51, "isotope": "17O", "quadrupole_coupling_size_MHz": 4.41, "highest_NQR_line_MHz": 1.26}}}, "structure": {"cell": {"a": 8.433, "b": 5.341, "c": 7.395, "beta": 90.85}, "sites": [["Sr", "2a", 0, 0, 0], ["Sc", "2c", 0, 0, 0.5], ["P", "4i", 0.3592, 0, 0.7286], ["O", "4i", 0.2303, 0, 0.5834], ["O", "4i", 0.2957, 0, 0.923], ["O", "8j", 0.0376, 0.2634, 0.2906]], "relaxed_in": "r²SCAN", "starting_structure": "a calculated one from the Alexandria database"}, "ground_state": {"method": "r²SCAN", "program": "dft", "energy_above_hull_meV_per_atom": 118, "magnetic_order": "ferromagnetic"}, "notes_on_the_results": {"notes": ["At Sr, P, O1, O2 and O3, a coarser mesh of k-points may change the gradient by up to a quarter, or by 0.04 × 10²¹ V/m² where it is small.", "The remaining notes are on the crystal's structure and ground state.", "The ground state's Fermi level lies about 0.4 eV below a gap of about 5.0 eV, with 1 hole between them for every 12 atoms. The crystal's carriers and moments are those of holes in its anions' p bands. A functional without exact exchange spreads such holes too far, and so can a hybrid on the same symmetric structure. A real crystal would probably trap them, on single anions or in bonds between two, and not be a magnetic metal."]}, "run_times": {"this_property": ["r²SCAN single point with electric field gradients, 2 runs (12 atoms, spin-polarised): 34 s (576 k-points) and 54 s (1,183 k-points) on 16 vCPUs (AMD EPYC)."]}}